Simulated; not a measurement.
{"formula": "CuP3O9", "space_group": "Cc", "property": "phonon spectrum", "method": {"name": "harmonic phonons by finite displacements in r²SCAN", "program": "Our DFT code for the forces and phonopy 4.13 for the interpolation, with our own scripts for the force constants and sums", "known_error": "In our tests of r²SCAN, 11 of 136 crystals with a measured structure had an imaginary mode, and in 7 crystals whose lowest mode was at 20i to 73i cm⁻¹, VASP's lay within 9 cm⁻¹ of it."}, "notes": ["The force constants are from frozen waves at 6 distinct wavevectors, on a superlattice that is at least 12 Å across.", "The zone's boundary is listed only where a wave doubles the cell.", "A negative frequency is an imaginary one.", "Wavevectors q are in the reciprocal axes of the conventional cell.", "The remaining notes are on the crystal's structure and ground state.", "r²SCAN can choose the wrong magnetic order, or give one to a crystal that really has none."], "caution": "Some of these results are doubtful; see the notes after them.", "values": {"has_imaginary_modes": true, "most_imaginary_frequency_cm-1": -36, "most_imaginary_at": "q = (1, 0, 0)", "highest_frequency_cm-1": 1288, "optical_frequencies_at_gamma_cm-1": [80, 102, 114, 117, 122, 140, 146, 154, 167, 183, 202, 206, 210, 221, 228, 232, 238, 241, 265, 277, 281, 292, 296, 301, 313, 316, 323, 348, 353, 357, 371, 389, 396, 399, 404, 411, 432, 433, 443, 461, 466, 473, 477, 496, 508, 514, 525, 539, 542, 564, 576, 637, 668, 681, 715, 746, 774, 965, 995, 1014, 1037, 1045, 1054, 1112, 1122, 1124, 1140, 1145, 1151, 1165, 1168, 1178, 1190, 1196, 1275], "frequencies_at_zone_boundary_cm-1": {"q = (1, 0, 0)": [-36, 75, 93, 101, 116, 116, 127, 140, 141, 153, 154, 171, 186, 186, 190, 205, 218, 223, 237, 247, 252, 253, 269, 278, 286, 295, 298, 311, 332, 334, 341, 348, 349, 374, 380, 383, 403, 412, 412, 434, 435, 448, 451, 463, 481, 491, 505, 505, 512, 521, 548, 553, 572, 582, 644, 669, 685, 720, 746, 768, 967, 1000, 1020, 1025, 1066, 1106, 1120, 1121, 1128, 1143, 1149, 1152, 1162, 1165, 1184, 1190, 1256, 1279], "q = (1/2, 1/2, 1/2)": [53, 56, 82, 102, 107, 112, 123, 133, 141, 147, 154, 164, 174, 192, 198, 205, 216, 225, 233, 245, 250, 261, 263, 269, 282, 300, 307, 312, 321, 330, 347, 350, 362, 368, 378, 397, 404, 417, 422, 428, 435, 445, 459, 466, 480, 484, 501, 508, 517, 519, 530, 546, 577, 579, 645, 649, 700, 707, 762, 766, 976, 980, 1018, 1042, 1074, 1092, 1124, 1126, 1128, 1132, 1150, 1151, 1160, 1161, 1179, 1198, 1249, 1272], "q = (1/2, 1/2, 0)": [55, 73, 85, 92, 107, 113, 116, 136, 137, 151, 156, 168, 177, 181, 184, 208, 218, 228, 235, 246, 257, 265, 267, 274, 280, 297, 306, 310, 320, 326, 345, 354, 366, 372, 385, 388, 401, 413, 416, 430, 437, 449, 457, 471, 476, 488, 503, 509, 518, 528, 531, 533, 572, 583, 640, 665, 678, 718, 760, 768, 965, 1003, 1010, 1051, 1055, 1075, 1118, 1122, 1129, 1135, 1149, 1157, 1170, 1174, 1188, 1191, 1261, 1262], "q = (0, 0, 1/2)": [59, 59, 82, 82, 93, 93, 107, 107, 137, 137, 155, 155, 184, 184, 199, 199, 235, 235, 252, 252, 261, 261, 280, 280, 292, 292, 301, 301, 328, 328, 353, 353, 353, 353, 392, 392, 409, 409, 422, 422, 437, 437, 469, 469, 474, 474, 510, 510, 519, 519, 550, 550, 570, 570, 649, 649, 699, 699, 762, 762, 979, 979, 1031, 1031, 1052, 1052, 1119, 1119, 1131, 1131, 1160, 1160, 1175, 1175, 1185, 1185, 1271, 1271], "q = (1, 0, 1/2)": [66, 66, 98, 98, 107, 107, 129, 129, 157, 157, 163, 163, 178, 178, 197, 197, 222, 222, 237, 237, 255, 255, 279, 279, 294, 294, 304, 304, 327, 327, 341, 341, 366, 366, 390, 390, 402, 402, 418, 418, 441, 441, 458, 458, 485, 485, 506, 506, 528, 528, 539, 539, 574, 574, 652, 652, 707, 707, 759, 759, 984, 984, 1024, 1024, 1068, 1068, 1120, 1120, 1128, 1128, 1152, 1152, 1180, 1180, 1192, 1192, 1263, 1263]}, "dispersion_cm-1": {"(ζ, 0, 0)": {"ζ = 0": [0, 0, 0, 80, 102, 114, 117, 122, 140, 146, 154, 167, 183, 202, 206, 210, 221, 228, 232, 238, 241, 265, 277, 281, 292, 296, 301, 313, 316, 323, 348, 353, 357, 371, 389, 396, 399, 404, 411, 432, 433, 443, 461, 466, 473, 477, 496, 508, 514, 525, 539, 542, 564, 576, 637, 668, 681, 715, 746, 774, 965, 995, 1014, 1037, 1045, 1054, 1112, 1122, 1124, 1140, 1145, 1151, 1165, 1168, 1178, 1190, 1196, 1275], "ζ = 1/2*": [39, 51, 60, 85, 88, 107, 122, 128, 145, 151, 164, 173, 179, 190, 197, 203, 221, 225, 236, 246, 250, 260, 278, 278, 291, 295, 301, 314, 322, 333, 340, 355, 356, 371, 383, 391, 403, 407, 415, 431, 435, 445, 459, 462, 477, 486, 505, 505, 514, 527, 539, 550, 574, 574, 642, 669, 683, 716, 746, 771, 966, 1001, 1009, 1034, 1050, 1091, 1112, 1117, 1130, 1142, 1148, 1157, 1167, 1172, 1188, 1193, 1233, 1276], "ζ = 1": [-36, 75, 93, 101, 116, 116, 127, 140, 141, 153, 154, 171, 186, 186, 190, 205, 218, 223, 237, 247, 252, 253, 269, 278, 286, 295, 298, 311, 332, 334, 341, 348, 349, 374, 380, 383, 403, 412, 412, 434, 435, 448, 451, 463, 481, 491, 505, 505, 512, 521, 548, 553, 572, 582, 644, 669, 685, 720, 746, 768, 967, 1000, 1020, 1025, 1066, 1106, 1120, 1121, 1128, 1143, 1149, 1152, 1162, 1165, 1184, 1190, 1256, 1279]}, "(0, ζ, 0)": {"ζ = 0": [0, 0, 0, 80, 102, 114, 117, 122, 140, 146, 154, 167, 183, 202, 206, 210, 221, 228, 232, 238, 241, 265, 277, 281, 292, 296, 301, 313, 316, 323, 348, 353, 357, 371, 389, 396, 399, 404, 411, 432, 433, 443, 461, 466, 473, 477, 496, 508, 514, 525, 539, 542, 564, 576, 637, 668, 681, 715, 746, 774, 965, 995, 1014, 1037, 1045, 1054, 1112, 1122, 1124, 1140, 1145, 1151, 1165, 1168, 1178, 1190, 1196, 1275], "ζ = 1/2*": [27, 68, 89, 94, 106, 108, 122, 135, 140, 157, 162, 166, 173, 185, 189, 200, 211, 223, 232, 233, 255, 258, 265, 276, 286, 300, 307, 315, 322, 326, 339, 354, 368, 372, 382, 392, 406, 409, 415, 426, 439, 450, 455, 473, 476, 488, 502, 508, 512, 521, 535, 541, 574, 581, 637, 665, 677, 718, 759, 768, 965, 1000, 1010, 1049, 1065, 1076, 1116, 1123, 1124, 1132, 1152, 1158, 1166, 1172, 1177, 1191, 1239, 1272], "ζ = 5/6*": [-38, 57, 92, 101, 111, 119, 130, 139, 150, 153, 160, 169, 172, 183, 192, 197, 220, 232, 237, 239, 246, 259, 266, 283, 287, 294, 299, 311, 325, 334, 337, 353, 356, 376, 379, 391, 404, 408, 414, 426, 436, 451, 453, 466, 477, 492, 500, 508, 510, 525, 542, 554, 571, 583, 643, 667, 682, 721, 750, 768, 966, 999, 1009, 1042, 1065, 1101, 1114, 1120, 1129, 1138, 1148, 1159, 1162, 1170, 1184, 1189, 1258, 1277], "ζ = 1": [-36, 75, 93, 101, 116, 116, 127, 140, 141, 153, 154, 171, 186, 186, 190, 205, 218, 223, 237, 247, 252, 253, 269, 278, 286, 295, 298, 311, 332, 334, 341, 348, 349, 374, 380, 383, 403, 412, 412, 434, 435, 448, 451, 463, 481, 491, 505, 505, 512, 521, 548, 553, 572, 582, 644, 669, 685, 720, 746, 768, 967, 1000, 1020, 1025, 1066, 1106, 1120, 1121, 1128, 1143, 1149, 1152, 1162, 1165, 1184, 1190, 1256, 1279]}, "(0, 0, ζ)": {"ζ = 0": [0, 0, 0, 80, 102, 114, 117, 122, 140, 146, 154, 167, 183, 202, 206, 210, 221, 228, 232, 238, 241, 265, 277, 281, 292, 296, 301, 313, 316, 323, 348, 353, 357, 371, 389, 396, 399, 404, 411, 432, 433, 443, 461, 466, 473, 477, 496, 508, 514, 525, 539, 542, 564, 576, 637, 668, 681, 715, 746, 774, 965, 995, 1014, 1037, 1045, 1054, 1112, 1122, 1124, 1140, 1145, 1151, 1165, 1168, 1178, 1190, 1196, 1275], "ζ = 1/4*": [39, 45, 56, 80, 85, 107, 108, 116, 134, 148, 160, 170, 177, 193, 200, 201, 228, 230, 239, 246, 257, 264, 278, 278, 295, 295, 298, 308, 321, 326, 349, 354, 356, 365, 385, 398, 406, 406, 413, 428, 434, 444, 466, 470, 471, 475, 500, 512, 517, 522, 544, 548, 567, 573, 642, 658, 690, 709, 752, 770, 970, 989, 1020, 1042, 1044, 1054, 1114, 1122, 1129, 1132, 1154, 1155, 1169, 1172, 1187, 1192, 1211, 1286], "ζ = 1/2": [59, 59, 82, 82, 93, 93, 107, 107, 137, 137, 155, 155, 184, 184, 199, 199, 235, 235, 252, 252, 261, 261, 280, 280, 292, 292, 301, 301, 328, 328, 353, 353, 353, 353, 392, 392, 409, 409, 422, 422, 437, 437, 469, 469, 474, 474, 510, 510, 519, 519, 550, 550, 570, 570, 649, 649, 699, 699, 762, 762, 979, 979, 1031, 1031, 1052, 1052, 1119, 1119, 1131, 1131, 1160, 1160, 1175, 1175, 1185, 1185, 1271, 1271]}}, "density_of_states": {"bin_width_cm-1": 100, "percent_of_modes": [5, 14, 14, 13, 13, 10, 4, 4, 0, 2, 5, 13, 3], "percent_imaginary": 0.1}, "mean_frequency_cm-1": null, "zero_point_energy_meV_per_atom": null, "vibrational_entropy_J_per_K_mol_atoms": null, "isochoric_heat_capacity_J_per_K_mol_atoms": null}, "structure": {"cell": {"a": 12.91, "b": 6.388, "c": 9.269, "beta": 126.81}, "sites": [["Cu", "4a", 0, 0.2398, 0], ["P", "4a", 0.1345, 0.1022, 0.8203], ["P", "4a", 0.2435, 0.4534, 0.7368], ["P", "4a", 0.3646, 0.086, 0.6791], ["O", "4a", 0.0211, 0.1115, 0.8257], ["O", "4a", 0.1211, 0.038, 0.1813], ["O", "4a", 0.1546, 0.4017, 0.0852], ["O", "4a", 0.1629, 0.3303, 0.7866], ["O", "4a", 0.2659, 0.0539, 0.01], ["O", "4a", 0.2802, 0.2855, 0.6477], ["O", "4a", 0.3584, 0.4602, 0.4103], ["O", "4a", 0.3975, 0.0235, 0.3444], ["O", "4a", 0.4754, 0.1461, 0.6769]], "relaxed_in": "r²SCAN", "starting_structure": "a calculated one from the Alexandria database"}, "ground_state": {"method": "r²SCAN", "program": "our DFT code", "energy_above_hull_meV_per_atom": 20, "magnetic_order": "ferromagnetic", "kind_of_order_is_decided_in_this_method": false}, "notes_on_the_results": {"notes": ["No Born charges could be had, so the LO–TO splitting is left out near Γ, and the top of each band of modes may be too low. So may the highest frequency, and any gap between the bands may be too wide or not be real.", "There are imaginary modes at 1 of the 6 wavevectors that were calculated. The lowest calculated mode is 36i cm⁻¹ at the zone-boundary point q = (1, 0, 0). It has 82% of its kinetic energy on O and 17% on P. O moves furthest. So the crystal would distort at 0 K, unless zero-point motion prevents it. Heat can make such a structure stable, which harmonic phonons can't show.", "The sums over the modes don't count as values, since they need every mode to be real. With every imaginary mode, which is 0.1% of all, taken as a real one of the same size, the sums over the zone give a mean frequency of 529 cm⁻¹, a zero-point energy of 98.4 meV per atom, and at 298 K an entropy of 15.1 and a heat capacity of 15.6 J/(K·mol of atoms). The lowest gap in the spectrum runs from 554 to 560 cm⁻¹.", "The forces are those of its calculated ferromagnetic order at 0 K.", "The dispersion's lines are in the reciprocal axes of the conventional cell, and run from Γ up to the wave that doubles the primitive cell. A point with * is interpolated, which is least sure for the lowest branches, and can make a real mode imaginary. A mode with * that lies below the lowest calculated one may be the interpolation's own error. Without the LO–TO splitting, its longitudinal modes may be too low at ζ = 0, and any interpolated point is less sure.", "The remaining notes are on the crystal's structure and ground state.", "The magnetic order is undecided, since the lowest states are too close to rank with confidence.", "The gap depends on the order: in r²SCAN and on the same k-points, another state, with opposed spins and no net moment, has a gap that is 0.15 eV wider.", "Without a U, the gap in r²SCAN of a compound with moments on an open d shell can be several times too narrow."]}, "run_times": {"this_property": ["Our DFT code, r²SCAN single point, 352 runs (spin-polarised): from 24 s (26 atoms, 128 k-points) to 2.9 min (52 atoms, 64 k-points) on 16 vCPUs, summing to 6.1 h.", "Our DFT code, PBEsol+U single point (26 atoms, 36 k-points, spin-polarised): 27 s on 4 vCPUs (AMD EPYC).", "Our DFT code, PBEsol+U single point, 2 runs (26 atoms, 144 k-points, spin-polarised): 21 to 27 s each on 16 vCPUs (AMD EPYC).", "Our DFT code, PBEsol+U relaxation (26 atoms, 72 k-points, spin-polarised, 8 steps): 29 s on 16 vCPUs (AMD EPYC).", "Our DFT code, PBEsol+U single point with band energies, 3 runs (26 atoms, 144 k-points, spin-polarised): from 38 s (bands at 49 k-points) to 58 s (bands at 114 k-points) on 16 vCPUs (AMD EPYC), summing to 2.3 min.", "phonopy, phonon spectrum and thermal properties from given force constants (26 atoms): 3 s on 4 vCPUs (AMD EPYC).", "phonopy, phonon density of states from given force constants (26 atoms): 2 s on 4 vCPUs (AMD EPYC).", "phonopy, phonon dispersion from given force constants (26 atoms): 1 s on 4 vCPUs (AMD EPYC).", "Together these used 99 vCPU-hours."]}}